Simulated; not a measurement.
{"formula": "C22H30N2O12", "space_group": "P-1", "property": "orbital make-up of the electronic states", "method": {"name": "r²SCAN+rVV10, with Löwdin's projections of the states", "program": "our DFT code", "known_error": "In our tests on 61 crystals, our DFT code and VASP agreed within 0.05 eV on a centre and 1 point on a share nine times in ten, but another choice of orbitals often changes a share by 10 to 60% of itself, and typically moves a centre by 0.1 eV, or by 0.3 for an early metal's d and 0.7 for a metal's p."}, "notes": ["Our DFT code projects the states on free atoms' orbitals, made orthogonal by Löwdin's method, and our own script averages over energy, so counts and shares are approximate.", "A shell's centre is the mean energy of the middle 80% of its filled states, over all its element's atoms, and its marks are the means around their 10% and 90% points. Its count includes its share of the bonds, so a formally empty shell has one too.", "Energies are from the valence-band top, and states are counted down to −12 eV. A shell may have gaps between its marks, so its centre is a mean and needn't be a level. Weight in a distant band can pull a mark far out, and the centre too.", "The shares of the highest filled and the lowest empty state are means over any states that are degenerate with them. Those within 0.3 eV can differ, since a flatter band nearby can outweigh that state.", "The rest of the states lies in shells that aren't named, such as most elements' outer s, or in no orbital, as between the atoms.", "The remaining notes are on the crystal's structure and ground state.", "In a crystal of molecules, the gap in r²SCAN+rVV10 was typically 35 to 45% narrower than by G₀W₀ in our tests."], "caution": "Some of these results are doubtful; see the notes after them.", "values": {"filled_shells": {"C 2p": {"electrons_per_atom": 2.6, "centre_eV": -5.23, "lower_mark_eV": -9.4, "upper_mark_eV": -1.4}, "H 1s": {"electrons_per_atom": 0.6, "centre_eV": -6.08, "lower_mark_eV": -10.4, "upper_mark_eV": -3.6}, "O 2p": {"electrons_per_atom": 4.8, "centre_eV": -3.82, "lower_mark_eV": -8.2, "upper_mark_eV": -1.0}, "N 2p": {"electrons_per_atom": 3.0, "centre_eV": -6.7, "lower_mark_eV": -10.5, "upper_mark_eV": -3.1}}, "shares_within_0.3_eV_of_the_valence_band_top_percent": {"C 2p": 69, "O 2p": 30, "the rest": 1}, "shares_within_0.3_eV_of_the_conduction_band_bottom_percent": {"C 2p": 77, "O 2p": 17, "H 1s": 1, "the rest": 5}, "shares_of_the_highest_filled_state_percent": {"C 2p": 70, "O 2p": 29, "the rest": 1}, "shares_of_the_lowest_empty_state_percent": {"C 2p": 77, "O 2p": 17, "H 1s": 1, "the rest": 6}}, "structure": {"cell": {"a": 8.152, "b": 8.527, "c": 8.712, "alpha": 88.83, "beta": 87.19, "gamma": 65.42}, "sites": [["C", "2i", 0.0098, 0.1868, 0.3829], ["C", "2i", 0.1448, 0.4992, 0.587], ["C", "2i", 0.1666, 0.3488, 0.4868], ["C", "2i", 0.1798, 0.6672, 0.1501], ["C", "2i", 0.2406, 0.9059, 0.0297], ["C", "2i", 0.2568, 0.7373, 0.0199], ["C", "2i", 0.2858, 0.1572, 0.9185], ["C", "2i", 0.3049, 0.977, 0.9088], ["C", "2i", 0.338, 0.6394, 0.8892], ["C", "2i", 0.3869, 0.8795, 0.7776], ["C", "2i", 0.4029, 0.7105, 0.7676], ["H", "2i", 0.058, 0.6847, 0.4109], ["H", "2i", 0.0355, 0.2116, 0.263], ["H", "2i", 0.1226, 0.0734, 0.4235], ["H", "2i", 0.0971, 0.4847, 0.7034], ["H", "2i", 0.1148, 0.831, 0.6043], ["H", "2i", 0.176, 0.9812, 0.1308], ["H", "2i", 0.1967, 0.356, 0.0533], ["H", "2i", 0.2142, 0.3627, 0.37], ["H", "2i", 0.2607, 0.2293, 0.5375], ["H", "2i", 0.2728, 0.5106, 0.5913], ["H", "2i", 0.3089, 0.7959, 0.3507], ["H", "2i", 0.3491, 0.5086, 0.8796], ["H", "2i", 0.4371, 0.9348, 0.6834], ["H", "2i", 0.4899, 0.8138, 0.3232], ["H", "2i", 0.4623, 0.6885, 0.549], ["O", "2i", 0.1386, 0.7539, 0.2749], ["O", "2i", 0.1552, 0.5337, 0.1333], ["O", "2i", 0.206, 0.2349, 0.0476], ["O", "2i", 0.3383, 0.229, 0.8163], ["O", "2i", 0.3983, 0.8226, 0.4036], ["O", "2i", 0.4767, 0.6125, 0.641], ["N", "2i", 0.0095, 0.663, 0.5235]], "relaxed_in": "r²SCAN+rVV10", "starting_structure": "a measured one from the Crystallography Open Database"}, "ground_state": {"method": "r²SCAN+rVV10", "program": "our DFT code", "energy_above_hull_meV_per_atom": 146, "magnetic_order": "none"}, "notes_on_the_results": {"notes": ["What a shell has below the lowest energy that is counted, as in the 2s bands of N, O and F, is left out, so its count can be short. That limit may run through a band here, so the marks and centres of H 1s and N 2p may depend on it.", "The remaining notes are on the crystal's structure and ground state.", "Its volume ends 7% smaller than in the measured structure from which it began. The calculation leaves out thermal and zero-point expansion."]}, "run_times": {"this_property": ["Our DFT code, r²SCAN+rVV10 single point with density of states (66 atoms, 48 k-points, 392-point k-mesh for the density of states): 2.3 min on 16 vCPUs (AMD EPYC)."]}}